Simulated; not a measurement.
{"formula": "In2TeSe2", "space_group": "C2/m", "property": "Seebeck coefficient against doping and temperature", "of": {"carriers": "holes"}, "method": {"name": "Boltzmann equation at a constant relaxation time, on HSE06's bands with spin–orbit coupling, as our own script fitted them to its levels and r²SCAN's", "program": "The DFT code and BoltzTraP2 26.3.1", "known_error": "In our tests on 16 doped crystals with gaps under 1 eV in r²SCAN, it missed 66 measured coefficients by 20 μV/K in the median, and nine in ten by under 70. Our checks add no k-points between the lines that a note describes, so a value can occasionally be off by several times what they show, above all where many bands cross near an edge, as in a supercell."}, "notes": ["Each mass is that of one parabolic band with as many holes and the same conductivity or Seebeck coefficient. Those are of the holes alone, and count the undoped crystal's own among them. The Seebeck mass is null where no such band was found.", "While one sign of carrier conducts, the coefficient depends on how the relaxation time changes with energy, and not on its length. The second set of values has scattering in proportion to the density of states, which in doped crystals missed measurements by more, nearly always falling short, and sometimes had the wrong sign.", "The highest power factor is sought among the dopings of 10¹⁷ to 10²¹ per cm³ that give the coefficient the carriers' own sign, and leave the Fermi level within 0.5 eV of the gap.", "Doping only moves the Fermi level in the static crystal's bands, which is crude at 10²¹ per cm³. Phonon drag and polarons are left out, and whether the crystal can be so doped or so heated isn't calculated.", "The remaining notes are on the crystal's structure and ground state.", "Without spin–orbit coupling, a narrow gap in r²SCAN+rVV10 of a compound of Sb, Te, Hg or Tl can be too wide as well as too narrow."], "caution": "Some of these results are doubtful; see the notes after them.", "values": {"net_doping_per_cm3": [1e+18, 1e+19, 1e+20, 1e+21], "seebeck_coefficient_microvolt_per_K": {"300 K": [532, 334, 136, -4], "600 K": [585, 386, 187, 20], "900 K": [413, 418, 222, 55]}, "seebeck_coefficient_with_scattering_by_density_of_states_microvolt_per_K": {"300 K": [524, 326, 130, -52], "600 K": [570, 372, 171, -38], "900 K": [163, 390, 196, -9]}, "seebeck_coefficient_by_axis_microvolt_per_K": {"best conducting": {"300 K": [532, 333, 136, -14], "600 K": [583, 384, 185, 6], "900 K": [476, 414, 217, 40]}, "second": {"300 K": [540, 342, 145, 37], "600 K": [600, 403, 206, 79], "900 K": [260, 445, 255, 108]}, "third": {"300 K": [null, null, null, null], "600 K": [null, null, null, null], "900 K": [-511, null, null, 179]}}, "conductivity_over_relaxation_time_1e18_per_ohm_m_s": {"300 K": [0.051, 0.51, 5.0, 22], "600 K": [0.046, 0.46, 4.4, 21], "900 K": [0.048, 0.38, 3.6, 19]}, "conductivity_over_relaxation_time_by_axis_1e18_per_ohm_m_s": {"best conducting": {"300 K": [0.14, 1.4, 14, 55], "600 K": [0.12, 1.2, 12, 51], "900 K": [0.12, 1.0, 9.5, 46]}, "second": {"300 K": [0.012, 0.12, 1.2, 8.2], "600 K": [0.012, 0.12, 1.2, 8.5], "900 K": [0.016, 0.11, 1.0, 8.3]}, "third": {"300 K": [null, null, null, null], "600 K": [null, null, null, null], "900 K": [0.0057, null, null, 1.9]}}, "undoped_seebeck_coefficient_microvolt_per_K": {"600 K": -344, "900 K": -238}, "undoped_seebeck_coefficient_with_scattering_by_density_of_states_microvolt_per_K": {"600 K": -670, "900 K": -390}, "undoped_seebeck_coefficient_by_axis_microvolt_per_K": {"best conducting": {"600 K": -109, "900 K": -84}, "second": {"600 K": -661, "900 K": -438}, "third": {"600 K": -905, "900 K": -680}}, "undoped_conductivity_over_relaxation_time_1e18_per_ohm_m_s": {"600 K": 0.001, "900 K": 0.035}, "undoped_conductivity_over_relaxation_time_by_axis_1e18_per_ohm_m_s": {"best conducting": {"600 K": 0.002, "900 K": 0.07}, "second": {"600 K": 0.00056, "900 K": 0.018}, "third": {"600 K": 0.00051, "900 K": 0.016}}, "undoped_carriers_of_each_sign_per_cm3": {"600 K": 6800000000000000.0, "900 K": 3.1e+17}, "fermi_level_below_the_valence_band_top_eV": {"300 K": [-0.1, -0.04, 0.04, 0.29], "600 K": [-0.25, -0.13, 0.01, 0.26], "900 K": [-0.41, -0.24, -0.05, 0.23]}, "conductivity_mass_in_electron_masses": {"300 K": [0.55, 0.55, 0.56, 1.3], "600 K": [0.62, 0.62, 0.65, 1.4], "900 K": [0.75, 0.75, 0.79, 1.5]}, "seebeck_mass_in_electron_masses": {"300 K": [1.4, 1.3, 1.2, null], "600 K": [1.0, 1.0, 0.93, 0.34], "900 K": [0.88, 0.88, 0.84, 0.62]}, "highest_power_factor_over_relaxation_time_1e10_W_per_m_K2_s": {"300 K": 9.8, "600 K": 15, "900 K": 18}, "doping_at_that_power_factor_per_cm3": {"300 K": 6e+19, "600 K": 1e+20, "900 K": 2e+20}, "seebeck_coefficient_at_that_power_factor_microvolt_per_K": {"300 K": 175, "600 K": 184, "900 K": 187}, "gap_of_these_bands_eV": 0.91}, "structure": {"cell": {"a": 20.822, "b": 4.094, "c": 6.855, "beta": 93.17}, "sites": [["In", "4i", 0.1149, 0, 0.4701], ["In", "4i", 0.3468, 0, 0.9632], ["Te", "4i", 0.2291, 0, 0.2601], ["Se", "4i", 0.0944, 0, 0.8339], ["Se", "4i", 0.4425, 0, 0.7037]], "relaxed_in": "r²SCAN+rVV10", "starting_structure": "a calculated one from the Alexandria database"}, "ground_state": {"method": "r²SCAN+rVV10", "program": "dft", "energy_above_hull_meV_per_atom": 43, "magnetic_order": "none"}, "notes_on_the_results": {"notes": ["The bands are r²SCAN's, corrected by a fit to HSE06's own levels at 36 k-points. Near the edges the fit misses a point that is left out of it by about 3 meV, on average.", "The bands have a gap of 0.91 eV, against a gap of 0.67 eV in r²SCAN with spin–orbit coupling. HSE06 was made self-consistent on a thin k-mesh, which can widen a narrow gap by about 0.05 eV.", "Within 0.3 eV of their top, the valence bands have maxima at the zone-boundary point k = (1, 0, 0) (one valley). Here k is in the reciprocal axes of the conventional cell. Valleys with a barrier of under 15 meV between them count as one. Where two bands cross, the interpolation can make the crossing look like a valley.", "The sums count the calculated bands' states within 1.2 eV of the band edges, with BoltzTraP2's limit on the Fermi function's argument (fd._FD_XMAX) set to 60. For the second set, our script finds the mean squared velocity at each energy in bins of 0.005 meV, on up to eight randomly shifted k-meshes.", "BoltzTraP2 interpolated the bands from 1,431 k-points that symmetry leaves distinct, and misses further points near the edges by about 1 meV. The crystal's lattice planes lie up to 10.4 Å apart, so each k-point near a band edge was put on a line of 16 across the zone, at right angles to those planes. As a check, the sums were repeated with lines of half as many, and with a Fourier series that is smoother from one line to the next, each time with other random shifts. That changes the given tables of Seebeck coefficients and conductivities by 5% or less, with a coefficient's size taken as at least 86 μV/K and at most 500. Any that it changes by over 5%, or doesn't give, is null, as is an axis's coefficient wherever its conductivity is. So is any mass or power factor that rests on one, or itself changes by over 10%, or whose best doping isn't settled. The values along an axis are null wherever it conducts under 2% as well as the best, since the fit's errors of a few meV can exceed the bands' own dispersion along it.", "The undoped crystal's own electrons and holes change the coefficient by 10 μV/K or more up to 10¹⁸ per cm³ at 900 K, and the second set's often at heavier doping and lower temperature too. Those values hang on the gap, and on giving electrons and holes the same relaxation time.", "The undoped values hang on the gap, and the coefficient above all on the assumption that electrons and holes have the same relaxation time. At 600 K they hold only for a perfect crystal, since a real one's defects can outnumber so few carriers. At 300 K so few carriers cross the gap that they aren't given.", "The values without an axis are for grains of all orientations side by side. In so low a symmetry the axes are the conductivity's principal ones, which are found anew at each doping and temperature. It can conduct under 5% as well along the third as it does at best, so the coefficient there is of little use, and a few carriers of the other sign can set it.", "The remaining notes are on the crystal's structure and ground state.", "Another structure of this formula, one built by analogy with a form of Ga₂TeSe₂, in space group I4_1md, lies 34 meV per atom below the crystal."]}, "run_times": {"this_property": ["r²SCAN single point, 2 runs (10 atoms): 11 s (36 k-points) and 20 s (144 k-points) on 4 vCPUs (AMD EPYC).", "r²SCAN single point with band energies (10 atoms, 100 k-points, bands at 130 k-points): 12 s on 16 vCPUs (AMD EPYC).", "r²SCAN single point with band energies, 2 runs (10 atoms, 100 k-points): 18 s (bands at 21 k-points) and 18 s (bands at 10 k-points) on 4 vCPUs (AMD EPYC).", "r²SCAN+SOC single point with band energies, 8 runs (10 atoms, 60 k-points): from 14 s (bands at 6 k-points) to 36 s (bands at 68 k-points) on 16 vCPUs (AMD EPYC), summing to 3.4 min.", "Gaussian-process model of a hybrid's correction to the bands, 3 runs: 1 s each on 4 vCPUs (AMD EPYC), summing to 3 s.", "HSE06+SOC single point with band energies, 2 runs (10 atoms, 15 k-points, light settings): 2.1 min (bands at 12 k-points) and 2.2 min (bands at 18 k-points) on 16 vCPUs (AMD EPYC).", "r²SCAN+SOC single point with band energies, 11 runs (10 atoms, 60 k-points): from 69 s to 91 s (both of those: bands at 100 k-points) on 16 vCPUs (Intel Xeon), summing to 15 min.", "BoltzTraP2, band interpolation and Boltzmann transport, 3 runs (10 atoms, 8 bands): from 36 s to 64 s (both of those: 1,431 irreducible k-points) on 4 vCPUs (AMD EPYC), summing to 2.4 min.", "BoltzTraP2, band interpolation and search for valleys (10 atoms, 8 bands, 336 irreducible k-points): 14 s on 4 vCPUs (AMD EPYC).", "Together these used 6.3 vCPU-hours."]}}